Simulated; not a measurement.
{"formula": "K3PaF7", "space_group": "Cm", "property": "effective masses", "method": {"name": "r²SCAN without spin–orbit coupling or phonons, as the bare bands' conductivity masses, averaged over each edge's carriers at 300 K", "program": "The DFT code and BoltzTraP2 26.3.1"}, "notes": ["A carrier's mass is the harmonic mean over directions.", "The distance to the next band is the least at one k-point, among the states within 0.1 eV of the edge.", "A density-of-states mass is that of one band with both spins which would hold as many carriers.", "The moments are held in their order, which a real crystal may have lost at 300 K. Another order, even of nearly the same energy, can halve or double a heavy mass.", "Values are capped at 50 mₑ. A heavier mass is only rough, and the interpolation's noise can make it far too light.", "In reality an actinide's 5f bands are much changed by spin–orbit coupling and by correlation, which are left out, so the figures for any edge that is made of them are only a rough guide.", "Coordinates of k are in the reciprocal axes of the conventional cell.", "The remaining notes are on the crystal's structure and ground state.", "Few compounds of Pa have been made, so a missing competing phase is likelier than usual.", "A partly filled 5f shell has several states in r²SCAN, and a calculation can end in one that is up to 0.1 eV per atom above the lowest, with another gap and another ranking of the magnetic orders.", "r²SCAN puts the filled 5f levels of protactinium too high and the empty ones too low, so the real gap may be much wider than r²SCAN's, as it was by 1.5 to 2 eV in our tests of three dioxides.", "With spin–orbit coupling a gap in r²SCAN is usually too narrow, so it needn't be nearer the real one than the gap without.", "r²SCAN can choose the wrong magnetic order, or give one to a crystal that really has none."], "caution": "Some of these results are doubtful; see the notes after them.", "structure": {"cell": {"a": 8.736, "b": 8.314, "c": 7.159, "beta": 125.01}, "sites": [["K", "2a", 0, 0, 0], ["K", "4b", 0.0035, 0.2661, 0.5261], ["Pa", "2a", 0.4599, 0, 0.9925], ["F", "2a", 0.1362, 0, 0.758], ["F", "2a", 0.3626, 0, 0.2266], ["F", "2a", 0.6452, 0, 0.8688], ["F", "4b", 0.1341, 0.3066, 0.244], ["F", "4b", 0.3678, 0.2233, 0.7738]], "relaxed_in": "r²SCAN", "starting_structure": "a calculated one from the Alexandria database"}, "values": {"electron_mass_mₑ": "over 50", "electron_masses_by_direction_mₑ": {"at 3° from c": "over 50", "along b": "over 50", "at 3° from the normal to the bc plane": "over 50"}, "electron_density_of_states_mass_mₑ": 28, "effective_density_of_conduction_states_at_300_K_per_cm3": 3.7e+21, "conduction_bottom_at": "Γ", "distance_to_the_next_conduction_band_of_its_spin_eV": 0.02, "distance_to_the_conduction_bottom_of_the_other_spin_eV": 0.12, "hole_mass_mₑ": "over 50", "hole_masses_by_direction_mₑ": {"along b": "over 50", "at 10° from [101]": "over 50", "at 4° from [10−1]": "over 50"}, "hole_density_of_states_mass_mₑ": 26, "effective_density_of_valence_states_at_300_K_per_cm3": 3.3e+21, "valence_top_at": "zone-boundary point k = (0, 1, 0)", "distance_to_the_next_valence_band_of_its_spin_eV": "over 3", "distance_to_the_valence_top_of_the_other_spin_eV": "over 3"}, "ground_state": {"method": "r²SCAN", "program": "dft", "energy_above_hull_meV_per_atom": 8, "magnetic_order": "ferromagnetic", "kind_of_order_is_decided_in_this_method": false}, "notes_on_the_results": {"notes": ["Electrons, whose edge lies at Γ: 250 mₑ at 3° from c, 340 along b and 1100 at 3° from the normal to the bc plane, with a harmonic mean of 380. Their density-of-states mass, that of one band with both spins which would hold as many carriers as all their valleys do, is 27.8 mₑ. At the edge's own wavevector, the next band of its spin lies 0.05 eV higher. Among the states within 0.1 eV of the edge, that vertical distance falls to about 0.02 eV. The other spin's edge lies about 0.12 eV higher.", "Holes, whose edge lies at the zone-boundary point k = (0, 1, 0): 420 mₑ along b, 440 at 10° from [101] and 610 at 4° from [10−1], with a harmonic mean of 480. Their density-of-states mass, that of one band with both spins which would hold as many carriers as all their valleys do, is 25.7 mₑ. At the edge's own wavevector, the next band of its spin lies 5.62 eV lower. Among the states within 0.1 eV of the edge, that vertical distance falls to about 5.39 eV. The other spin's edge lies about 5.41 eV lower.", "HSE06 puts the valence top at zone-boundary point k = (0.5, 0.5, −0.5), so the holes' masses may differ from these.", "HSE06 puts the conduction bottom in the other spin, so the electrons' masses may differ from these.", "The gap of these bands, 1.39 eV, is well under HSE06's, 2.90, so their edges may be other states than the real ones, or have other shapes.", "The remaining notes are on the crystal's structure and ground state.", "The ground state's moments on protactinium are the spins alone, without the orbital moments that spin–orbit coupling brings. The real moments on protactinium, and their order, may be quite different, or they may vanish.", "The magnetic order is undecided, since the lowest states are too close to rank with confidence."], "on_the_method": {"known_error": "We have no test on magnets or on bands as narrow as its electrons' and holes', whose masses depend strongly on the functional, and whose real carriers often hop as small polarons."}}, "run_times": {"this_property": ["r²SCAN single point with band energies, 6 runs (11 atoms, 200 k-points, spin-polarised): from 29 s (bands at 1 k-point) to 79 s (bands at 320 k-points) on 16 vCPUs (Intel Xeon), summing to 4.4 min.", "BoltzTraP2, band interpolation and Boltzmann transport (11 atoms, 12 bands, 164 irreducible k-points): 7 s on 4 vCPUs (AMD EPYC).", "Together these used 71 vCPU-minutes."]}}